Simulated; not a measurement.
{"series": "Crystals of M(bipy)(S2CNEt2)3 (bipy is c1ccnc(c1)-c1ccccn1; S2CNEt2 is CCN(CC)C(=S)[S-])", "what_changes": "the metal M, or the crystal's form", "about": "These values are gathered from the members' own records, and the series may have further members that aren't given here. A pair of members is compared in the methods that have both. The methods disagree on it if two put it in opposite orders, each by more than any stated margin, and it's otherwise too close to tell if one is within that margin. Signs are counted likewise. A percentage is null where the mean size is within the margin. Agreement between methods doesn't show that they're right.", "quantities": [{"quantity": "the static energy of sublimation, in kJ/mol", "methods_and_checks": ["Plane-wave PAW DFT in VASP 6.6.1, at 520 eV, without spin–orbit coupling. rev-vdW-DF2 relaxed the crystal, with its cell and in its starting symmetry unless a mode at Γ proved clearly unstable, and the free molecule. r²SCAN-D4, r²SCAN+rVV10 and, in all but the dearest crystals, PBE0-D4 are single points on those structures. The compound is taken to stay this crystal and to evaporate whole: melting, other crystal forms, the loss of a ligand and decomposition weren't calculated, so a value doesn't show that it can be sublimed. In a check against measurements, rev-vdW-DF2 met our marks for enthalpies and temperatures, but missed our mark for changes between like compounds. They're mostly halides, carbonyls, cyclopentadienyls and β-diketonates, with no amide or alkoxide. Some vibrations, single points and gases' shapes were redone after its first scores. On 69 measured crystals the enthalpy's mean error was 13% in rev-vdW-DF2, 13% in r²SCAN-D4, 19% in r²SCAN+rVV10 and 11% in PBE0-D4, with biases of +8%, +3%, +17% and +3%. Part of that is the measurements', as two of one compound differ by 13% on average, in the 39 that have several. In rev-vdW-DF2 the change between 92 like pairs was off by 14 kJ/mol (81% of its mean size), with the right sign in 40 of the 53 changes of 10 kJ/mol or more. On 29, the kelvins at which a measured pressure is reached were off by 8%, 12%, 8% and 12%, in that order of methods, and the pressures by a mean 1.0, 1.6, 1.0 and 1.7 powers of ten. For the 16 metal-organics, hypothetical packings included, log10 of the calculated pressure over the measured one averaged +1.2, +1.9, +0.1 and +2.4, and 9 M(acac)3's entropies of sublimation were 12 to 20% too high, which r²SCAN+rVV10's high enthalpies offset. Hypothetical packings were off by 24% in 25 enthalpies and 15% in 6 temperatures, in rev-vdW-DF2. The worst temperature, ZrBr4's, was off by -44%."], "members": [{"member": "Gd(bipy)(S2CNEt2)3 in P2_1/c, COD 4103481", "rev-vdW-DF2": 267.4, "r²SCAN-D4": 245.9, "r²SCAN+rVV10": 274.9, "PBE0-D4": 242.3}, {"member": "Yb(bipy)(S2CNEt2)3 in P2_1/c, COD 1505724", "rev-vdW-DF2": 264.4, "r²SCAN-D4": 242.8, "r²SCAN+rVV10": 272.3, "PBE0-D4": 239.9}], "agreement": {"margin": 2.0, "all methods": {"on_each_member's_sign": {"agree": 2, "disagree": 0}, "on_each_pair's_order": {"agree": 1, "disagree": 0}}, "r²SCAN-D4 against rev-vdW-DF2": {"on_each_member's_sign": {"agree": 2, "disagree": 0}, "on_each_pair's_order": {"agree": 1, "disagree": 0}, "mean_difference": -21.5, "mean_absolute_difference_as_percent_of_the_mean_size": 8.1, "mean_absolute_difference_in_changes_between_members_as_percent_of_their_mean_size": 3.3}, "r²SCAN+rVV10 against rev-vdW-DF2": {"on_each_member's_sign": {"agree": 2, "disagree": 0}, "on_each_pair's_order": {"agree": 1, "disagree": 0}, "mean_difference": 7.7, "mean_absolute_difference_as_percent_of_the_mean_size": 2.9, "mean_absolute_difference_in_changes_between_members_as_percent_of_their_mean_size": 13.3}, "PBE0-D4 against rev-vdW-DF2": {"on_each_member's_sign": {"agree": 2, "disagree": 0}, "on_each_pair's_order": {"agree": 1, "disagree": 0}, "mean_difference": -24.8, "mean_absolute_difference_as_percent_of_the_mean_size": 9.3, "mean_absolute_difference_in_changes_between_members_as_percent_of_their_mean_size": 20.0}}}]}